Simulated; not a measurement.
{"formula": "C5H10N2O5", "space_group": "C2/c", "property": "Bader charges", "method": {"name": "r²SCAN+rVV10, with Bader's analysis of the density", "program": "our DFT code", "known_error": "In our tests on over 100 crystals, our DFT code's and VASP's mean charges of an element differed by 0.01 e in the median, and by about 0.3 e at most, in perchlorates, where our DFT code's match a calculation with all the electrons."}, "notes": ["Sites are numbered by element in the order of the structure's list, and are given only where an element's atoms differ by 0.05 e or more.", "A Bader charge is not an oxidation state: in a salt it's usually smaller, and in an alloy it also counts how the atoms share the space.", "Our own script averages the atoms' charges, and gives any maximum of the density on a bond between two like atoms of a non-metal or metalloid to those atoms.", "The remaining notes are on the crystal's structure and ground state.", "In a crystal of molecules, the gap in r²SCAN+rVV10 was typically 35 to 45% narrower than by G₀W₀ in our tests."], "structure": {"cell": {"a": 18.584, "b": 6.438, "c": 6.179, "beta": 89.49}, "sites": [["C", "4e", 0, 0.2473, 0.25], ["C", "8f", 0.1601, 0.1256, 0.9161], ["C", "8f", 0.2169, 0.2887, 0.9418], ["H", "8f", 0.0583, 0.5062, 0.3368], ["H", "8f", 0.0615, 0.0887, 0.8238], ["H", "8f", 0.0954, 0.2641, 0.4], ["H", "8f", 0.1933, 0.4234, 0.0232], ["H", "8f", 0.2314, 0.3399, 0.778], ["O", "4e", 0, 0.0499, 0.25], ["O", "8f", 0.0976, 0.2041, 0.8561], ["O", "8f", 0.17, 0.0605, 0.4418], ["N", "8f", 0.0529, 0.3502, 0.3487]], "relaxed_in": "r²SCAN+rVV10", "starting_structure": "a measured one from the Crystallography Open Database"}, "values": {"mean_charges_e": {"C": 1.08, "H": 0.36, "O": -1.26, "N": -1.33}, "charges_of_unlike_sites_e": {"C1": 2.04, "C2": 1.67, "C3": 0.01, "H1": 0.48, "H2": 0.66, "H3": 0.5, "H4": 0.05, "H5": 0.09}, "mean_basin_volumes_Å3": {"C": 6.1, "H": 4.1, "O": 15.9, "N": 16.9}}, "ground_state": {"method": "r²SCAN+rVV10", "program": "our DFT code", "energy_above_hull_meV_per_atom": 90, "magnetic_order": "none"}, "notes_on_the_results": {"notes": ["The remaining notes are on the crystal's structure and ground state.", "Its volume ends 6% smaller than in the measured structure from which it began. The calculation leaves out thermal and zero-point expansion."]}, "run_times": {"this_property": ["Our DFT code, r²SCAN+rVV10 single point with Bader charges (44 atoms, 96 k-points): 15 s on 16 vCPUs (AMD EPYC)."]}}